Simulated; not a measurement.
{"formula": "La2YMg3", "space_group": "P4/mmm", "property": "Bader charges", "method": {"name": "r²SCAN, with Bader's analysis of the density", "program": "our DFT code", "known_error": "In our tests on over 100 crystals, our DFT code's and VASP's mean charges of an element differed by 0.01 e in the median, and by about 0.3 e at most, in perchlorates, where our DFT code's match a calculation with all the electrons."}, "notes": ["Sites are numbered by element in the order of the structure's list, and are given only where an element's atoms differ by 0.05 e or more.", "A Bader charge is not an oxidation state: in a salt it's usually smaller, and in an alloy it also counts how the atoms share the space.", "Our own script averages the atoms' charges, and gives any maximum of the density on a bond between two like atoms of a non-metal or metalloid to those atoms.", "Electrons between the atoms, as in an electride, count as an atom's unless the density has a maximum there."], "structure": {"cell": {"a": 3.904, "c": 11.855}, "sites": [["La", "2g", 0, 0, 0.3277], ["Y", "1a", 0, 0, 0], ["Mg", "1d", 0.5, 0.5, 0.5], ["Mg", "2h", 0.5, 0.5, 0.1531]], "relaxed_in": "r²SCAN", "starting_structure": "a calculated one from the Alexandria database"}, "values": {"mean_charges_e": {"La": 0.63, "Y": 0.94, "Mg": -0.73}, "charges_of_unlike_sites_e": {"Mg1": -0.63, "Mg2": -0.79}, "mean_basin_volumes_Å3": {"La": 32.6, "Y": 24.6, "Mg": 30.3}}, "ground_state": {"method": "r²SCAN", "program": "our DFT code", "energy_above_hull_meV_per_atom": 8, "magnetic_order": "none"}, "run_times": {"this_property": ["Our DFT code, r²SCAN single point with Bader charges (6 atoms, 486 k-points): 13 s on 4 vCPUs (AMD EPYC)."]}}